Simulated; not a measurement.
{"material": "amorphous SiO₂/largely crystalline HfO₂ with an oxide layer of 50% Hg and 50% Lu", "family": "dipole layers between amorphous silica and largely crystalline hafnia", "design": {"dopant": "Lu", "codopant": "Hg", "share": 50}, "added_cations_1e14_per_cm2": {"Hg": 3.63, "Lu": 3.63}, "method": "Learned potentials made this structure. NEP89 quenched the two films, and PET-MAD relaxed them, and then, with every mass set to 25 u, melted the middle of the stack at 5000 K, held it at 3200 K for 4.5 ps, cooled it to 1400 K in 9 ps and then to 100 K, and relaxed it. r²SCAN at 500 eV (PAW, Γ point, dipole correction) then relaxed it for up to 12 steps, towards 0.12 eV/Å. Atoms tagged 0 stayed where the potentials put them, and those tagged 2 moved as one body. The undoped stacks' and crystalline oxides' values were calculated beforehand in the DFT code, with the same PAW files. A threshold shift is the vacuum step of a blank, which is the same stack with a layer of HfO₂, less this stack's.", "check_against_measurements": "This method missed its check: for six elements, differences between mean shifts were 0.32 V off, where 0.25 was allowed and predicting no change gives 0.44. That supports a large change's direction, and not its size. The other quantities are unchecked. No measured shift was compared for Hg. No measured shift was compared for Lu.", "limits": "There is no silicon channel, gate metal or fixed charge, and the layer was put at the interface by hand. The potentials have no explicit long-range electrostatics. PET-MAD's energies favour large dipoles more than r²SCAN's do, so it probably exaggerates differences between layers. The slab's free faces can set its gap. The melt's height is fixed by an assumed volume for each oxide, which the added thickness mostly repeats.", "note": "This is one small glass. Its step scatters from glass to glass by 0.6 to 1.2 V, depending on the layer, so only the mean of many is a prediction. A state's shares are as the DFT code divides it among the atoms, and another division would give other shares.", "zero_of_the_shifts": "The blank only adds HfO₂ to HfO₂, which should shift nothing, yet its vacuum step lies 0.26 ± 0.05 V from that of the stack with no layer, for an unknown cause. So the zero of these shifts is unsure by about that much, and those from the blank were mostly more negative than the measured ones.", "r2SCAN": {"vacuum_step_hafnia_less_silica_eV": -0.291, "slab_gap_eV": 1.787, "highest_filled_state_shares": {"Si": 0.01, "O": 0.84, "Hf": 0.02, "Hg": 0.09, "Lu": 0.04}, "lowest_empty_state_shares": {"Si": 0.03, "O": 0.49, "Hf": 0.03, "Hg": 0.45, "Lu": 0.02}, "threshold_shift_V": -1.102, "largest_force_left_eV_per_angstrom": 1.097, "dopants": {"Hg": {"effective_coordination_number": 3.01, "oxygen_bond_angstrom": 2.182, "share_of_its_oxygens_on_Si": 0.46, "share_of_its_oxygens_on_Hf": 0.46}, "Lu": {"effective_coordination_number": 5.35, "oxygen_bond_angstrom": 2.21, "share_of_its_oxygens_on_Si": 0.33, "share_of_its_oxygens_on_Hf": 0.67}}, "Si_O_Si_bridges": 43, "oxygens_on_one_Si": 10, "O_O_bonds": 0}, "structure_from_the_learned_potentials": {"cell_angstrom": [10.5, 10.5, 29.0], "elements": "Si O O O O O O O O O Si Si O Si O O O O O Si O O Si Si Si O O Si O O O O O Si Si Si Si O O O Si O Si O O Si O Si O O O O O O O Si Si O O Si O Si Si O O Si O O O O O Si Hf Hf O Hf Hf O O O Hf O Hf O O O O O O O O O O O Hf Hf O O O O O O O O O O O Hf O O O Hf O Hf Hf O Hf O O Hf O Hf Hf O O Hf O O Hf O O Hf Hf O Hf O O O Hf O Hf O O Hf Hg O O Hg Lu O Lu O Hg O Lu O O O Hg O O Lu", "tags": "010010000000111110100001100110100011110101010110101010110010011000011110111212122212222222211122112221121221121212111212122211122111212111121221111111111111111111", "positions_angstrom": [[1.001, 0.464, 6.213], [5.213, 8.312, 14.596], [0.733, 9.462, 5.586], [10.414, 1.648, 5.872], [3.909, 6.534, 13.246], [9.079, 9.995, 8.55], [3.467, 5.588, 7.425], [7.79, 6.24, 5.225], [2.524, 7.428, 5.6], [0.857, 7.606, 7.538], [3.625, 1.691, 6.677], [9.263, 5.832, 5.808], [0.112, 1.553, 12.858], [5.393, 7.072, 13.594], [2.226, 2.242, 15.625], [6.502, 2.53, 12.653], [8.187, 6.778, 11.109], [1.061, 4.887, 7.774], [2.112, 0.021, 11.719], [0.24, 6.236, 8.168], [2.949, 3.075, 7.163], [9.174, 3.035, 7.904], [0.988, 7.881, 5.935], [9.205, 5.631, 10.61], [3.031, 3.893, 11.122], [4.939, 6.402, 5.277], [7.831, 2.153, 5.847], [1.102, 1.327, 11.596], [10.45, 6.306, 9.755], [4.55, 7.909, 7.357], [4.994, 1.45, 10.42], [6.599, 3.22, 7.904], [0.977, 0.293, 7.819], [2.572, 4.368, 8.038], [5.872, 2.614, 11.156], [0.134, 10.361, 9.119], [2.53, 6.71, 12.449], [7.385, 9.114, 10.422], [10.41, 6.859, 5.215], [6.03, 7.723, 12.235], [3.802, 6.824, 6.392], [7.253, 2.681, 10.23], [9.294, 2.764, 6.281], [8.336, 4.78, 9.537], [5.089, 1.95, 6.009], [6.846, 7.639, 10.889], [2.937, 4.089, 9.534], [7.906, 3.385, 8.882], [2.127, 2.598, 11.482], [3.947, 0.714, 7.91], [6.202, 5.813, 14.154], [9.305, 6.053, 7.432], [0.154, 1.062, 10.243], [6.349, 5.993, 7.387], [2.373, 5.205, 11.789], [3.13, 3.07, 16.681], [7.565, 9.588, 8.881], [6.233, 4.165, 5.45], [2.73, 7.877, 11.309], [6.339, 5.727, 5.78], [6.504, 0.295, 8.655], [4.876, 0.382, 9.206], [2.501, 9.324, 10.65], [2.498, 0.951, 5.765], [7.126, 8.416, 7.862], [6.422, 2.822, 6.318], [9.533, 4.225, 5.555], [9.722, 4.723, 11.821], [5.847, 7.116, 9.692], [4.647, 3.725, 11.436], [3.931, 9.701, 9.889], [5.906, 7.376, 8.092], [5.316, 8.186, 19.587], [3.41, 0.284, 18.577], [1.686, 1.441, 18.205], [8.816, 6.987, 23.356], [5.369, 2.872, 19.536], [1.812, 8.242, 21.772], [7.108, 6.859, 19.401], [1.816, 0.267, 21.966], [3.565, 9.654, 22.256], [5.315, 8.242, 21.774], [9.141, 9.024, 16.308], [0.068, 5.838, 23.78], [3.565, 3.031, 23.727], [8.815, 5.515, 21.97], [0.065, 8.277, 23.728], [5.313, 2.991, 21.77], [7.061, 3.03, 23.726], [7.064, 8.28, 23.731], [3.566, 0.591, 23.78], [10.452, 1.709, 20.006], [0.004, 7.609, 15.979], [5.404, 4.499, 18.403], [3.565, 4.402, 22.255], [0.065, 9.652, 22.258], [6.744, 1.876, 18.506], [3.444, 4.246, 20.082], [0.066, 3.029, 23.725], [7.064, 0.59, 23.785], [1.816, 2.992, 21.77], [6.999, 9.312, 20.192], [0.172, 4.199, 20.061], [3.566, 5.84, 23.783], [3.623, 6.952, 19.869], [8.814, 8.242, 21.774], [5.317, 0.266, 21.966], [0.042, 0.29, 18.569], [7.417, 10.12, 16.067], [5.314, 5.516, 21.967], [3.61, 1.661, 20.017], [7.065, 9.652, 22.26], [5.515, 1.674, 15.284], [1.817, 6.987, 23.354], [7.153, 1.716, 16.457], [8.571, 2.046, 15.08], [8.673, 8.072, 19.741], [8.814, 0.266, 21.971], [2.022, 6.669, 17.925], [5.316, 1.737, 23.354], [8.992, 9.361, 18.22], [8.815, 1.738, 23.355], [5.314, 6.987, 23.356], [7.063, 5.841, 23.78], [2.224, 3.942, 17.831], [7.026, 5.543, 17.638], [6.92, 3.914, 16.304], [0.066, 0.59, 23.781], [1.816, 1.739, 23.354], [1.784, 9.479, 18.272], [0.074, 9.428, 20.194], [1.713, 7.96, 19.564], [7.064, 4.403, 22.255], [3.962, 4.281, 15.99], [0.066, 4.403, 22.255], [3.602, 9.449, 20.162], [7.13, 3.873, 20.202], [8.821, 4.819, 18.172], [8.962, 3.182, 19.482], [1.818, 5.517, 21.964], [3.649, 5.566, 18.404], [3.561, 8.281, 23.726], [8.814, 2.992, 21.772], [1.788, 2.874, 19.681], [1.909, 8.748, 14.969], [9.342, 2.013, 17.76], [7.756, 7.28, 16.677], [10.324, 4.995, 13.774], [5.994, 8.531, 16.436], [0.099, 4.433, 15.703], [0.13, 5.907, 17.288], [1.314, 7.076, 13.427], [3.708, 0.275, 15.136], [1.114, 9.219, 9.762], [5.597, 3.867, 14.69], [10.429, 0.034, 16.363], [5.167, 6.907, 17.717], [10.364, 7.041, 19.267], [8.571, 2.062, 12.76], [4.122, 2.074, 17.572], [4.997, 9.575, 18.03], [0.003, 2.222, 15.884]]}, "structure_after_r2SCAN": {"cell_angstrom": [10.5, 10.5, 29.0], "elements": "Si O O O O O O O O O Si Si O Si O O O O O Si O O Si Si Si O O Si O O O O O Si Si Si Si O O O Si O Si O O Si O Si O O O O O O O Si Si O O Si O Si Si O O Si O O O O O Si Hf Hf O Hf Hf O O O Hf O Hf O O O O O O O O O O O Hf Hf O O O O O O O O O O O Hf O O O Hf O Hf Hf O Hf O O Hf O Hf Hf O O Hf O O Hf O O Hf Hf O Hf O O O Hf O Hf O O Hf Hg O O Hg Lu O Lu O Hg O Lu O O O Hg O O Lu", "tags": "010010000000111110100001100110100011110101010110101010110010011000011110111212122212222222211122112221121221121212111212122211122111212111121221111111111111111111", "positions_angstrom": [[1.001, 0.464, 6.213], [4.875, 8.011, 14.498], [0.733, 9.462, 5.586], [10.414, 1.648, 5.872], [4.184, 6.146, 12.656], [9.079, 9.995, 8.55], [3.467, 5.588, 7.425], [7.79, 6.24, 5.225], [2.524, 7.428, 5.6], [0.857, 7.606, 7.538], [3.625, 1.691, 6.677], [9.263, 5.832, 5.808], [0.393, 1.326, 12.844], [5.39, 6.883, 13.39], [2.905, 1.227, 15.17], [6.602, 2.396, 12.524], [8.275, 6.749, 11.144], [1.061, 4.887, 7.774], [2.272, -0.169, 11.638], [0.24, 6.236, 8.168], [2.949, 3.075, 7.163], [9.174, 3.035, 7.904], [0.988, 7.881, 5.935], [9.252, 5.561, 10.63], [3.09, 3.782, 11.07], [4.939, 6.402, 5.277], [7.831, 2.153, 5.847], [1.299, 1.146, 11.535], [10.473, 6.256, 9.767], [4.55, 7.909, 7.357], [4.993, 1.338, 10.427], [6.599, 3.22, 7.904], [0.977, 0.293, 7.819], [2.572, 4.368, 8.038], [5.906, 2.518, 11.063], [0.148, 10.294, 9.097], [2.642, 6.53, 12.29], [7.438, 9.108, 10.423], [10.41, 6.859, 5.215], [6.225, 7.735, 12.292], [3.802, 6.824, 6.392], [7.296, 2.566, 10.17], [9.294, 2.764, 6.281], [8.3, 4.769, 9.572], [5.089, 1.95, 6.009], [6.955, 7.619, 10.875], [3.018, 4.064, 9.51], [7.906, 3.385, 8.882], [2.286, 2.423, 11.375], [3.947, 0.714, 7.91], [6.21, 5.807, 14.31], [9.305, 6.053, 7.432], [0.238, 0.955, 10.262], [6.349, 5.993, 7.387], [2.271, 5.021, 11.726], [3.684, 2.128, 16.313], [7.565, 9.588, 8.881], [6.233, 4.165, 5.45], [2.703, 7.688, 11.144], [6.339, 5.727, 5.78], [6.504, 0.295, 8.655], [4.881, 0.314, 9.171], [2.546, 9.158, 10.516], [2.498, 0.951, 5.765], [7.126, 8.416, 7.862], [6.422, 2.822, 6.318], [9.533, 4.225, 5.555], [9.73, 4.576, 11.796], [5.908, 7.109, 9.712], [4.717, 3.65, 11.38], [3.986, 9.557, 9.788], [5.906, 7.376, 8.092], [5.985, 7.2, 19.207], [4.085, -0.722, 18.153], [2.346, 0.347, 17.785], [9.467, 5.981, 22.907], [5.998, 1.936, 19.169], [2.463, 7.235, 21.323], [7.766, 5.85, 19.071], [2.466, -0.739, 21.517], [4.216, 8.647, 21.806], [5.966, 7.235, 21.325], [9.588, 7.913, 15.898], [0.719, 4.831, 23.33], [4.216, 2.024, 23.278], [9.466, 4.509, 21.521], [0.716, 7.271, 23.279], [5.964, 1.985, 21.321], [7.712, 2.023, 23.277], [7.715, 7.274, 23.282], [4.217, -0.416, 23.331], [11.043, 0.658, 19.52], [0.291, 6.316, 15.981], [6.036, 3.519, 17.953], [4.216, 3.396, 21.806], [0.716, 8.646, 21.809], [7.428, 0.986, 18.082], [4.097, 3.177, 19.603], [0.717, 2.023, 23.276], [7.715, -0.416, 23.336], [2.466, 1.986, 21.321], [7.659, 8.318, 19.724], [0.823, 3.155, 19.528], [4.217, 4.834, 23.334], [4.253, 5.924, 19.506], [9.465, 7.236, 21.325], [5.968, -0.74, 21.517], [0.64, -0.719, 18.054], [7.837, 9.132, 15.699], [5.965, 4.51, 21.518], [4.305, 0.622, 19.566], [7.716, 8.646, 21.811], [6.17, 1.088, 14.886], [2.468, 5.981, 22.905], [7.679, 0.732, 16.061], [9.064, 1.035, 14.71], [9.358, 7.061, 19.316], [9.465, -0.741, 21.522], [2.705, 5.687, 17.49], [5.967, 0.731, 22.905], [9.61, 8.345, 17.78], [9.466, 0.732, 22.906], [5.965, 5.981, 22.907], [7.714, 4.834, 23.331], [2.69, 2.899, 17.423], [7.672, 4.606, 17.346], [7.558, 3.249, 15.771], [0.717, -0.416, 23.332], [2.467, 0.733, 22.904], [2.495, 8.362, 17.599], [0.82, 8.44, 19.676], [2.384, 6.961, 19.17], [7.714, 3.397, 21.806], [4.394, 3.459, 15.709], [0.717, 3.397, 21.806], [4.156, 8.42, 19.676], [7.758, 2.894, 19.758], [9.408, 3.759, 17.791], [9.534, 2.096, 19.039], [2.469, 4.511, 21.514], [4.286, 4.573, 18.04], [4.212, 7.274, 23.276], [9.465, 1.985, 21.322], [2.38, 1.799, 19.278], [2.267, 7.53, 15.622], [9.977, 0.956, 17.254], [8.195, 6.361, 16.309], [10.563, 4.267, 13.601], [6.404, 7.47, 15.983], [0.725, 3.394, 15.263], [0.879, 4.556, 17.191], [1.745, 6.969, 13.536], [4.496, -0.27, 14.551], [1.127, 9.126, 9.687], [6.045, 3.43, 14.446], [11.002, -1.077, 15.818], [5.766, 5.96, 17.402], [11.062, 5.985, 18.964], [8.676, 1.753, 12.701], [4.732, 1.117, 17.096], [5.688, 8.626, 17.632], [0.57, 1.169, 15.298]]}, "run_times": ["melt and quench of 2 cells with the learned potential PET-MAD, 64 runs (162 atoms): 2,402 to 5,779 s each on 4 vCPUs (AMD EPYC, Intel Xeon).", "r²SCAN relaxation, 122 runs (162 atoms): 155 to 1,559 s each on 16 vCPUs (AMD EPYC, Intel Xeon).", "HSE06 single point, 3 runs (162 atoms): 502 to 911 s each on 16 vCPUs (AMD EPYC, Intel Xeon)."]}